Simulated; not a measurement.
{"formula": "Na4Al3Si3O12I", "space_group": "P-43n", "property": "dielectric response", "method": {"name": "r²SCAN perturbation theory, at 0 K", "program": "dft", "known_error": "In our tests against measurements, in r²SCAN, electronic permittivities of main-group and closed-shell compounds were typically 4% too high (65 crystals), and static ones under 20 were 4% off (85, mostly measured at room temperature)."}, "notes": ["The indices and the reflectance, at normal incidence, hold well below the gap and above the vibrations, and the polarisability is by Clausius and Mossotti's relation.", "Tensors have x along a and y in the plane of a and b, and a Born tensor is that of the atom at its site's listed position, with a row for each direction of the field.", "The listed frequencies are harmonic, at Γ and transverse, with each degenerate set given once. Stability away from Γ wasn't calculated.", "The static permittivity is for a cell that keeps its shape, so it leaves out any part from a piezoelectric strain.", "The values leave out spin–orbit coupling.", "The remaining notes are on the crystal's structure and ground state.", "The gap in r²SCAN is typically 20 to 30% too narrow, by our tests.", "With spin–orbit coupling a gap in r²SCAN is usually too narrow, so it needn't be nearer the real one than the gap without."], "caution": "The crystal's structure or ground state is in some doubt; see the notes after the results.", "values": {"static_permittivity": 5.24, "electronic_permittivity": 2.35, "ionic_permittivity": 2.89, "refractive_index": 1.53, "principal_refractive_indices": [1.533, 1.533, 1.533], "birefringence": 0.0, "reflectance_below_the_gap": 0.044, "electronic_polarisability_Å3_per_formula_unit": 27.1, "static_permittivity_tensor": [[5.24, 0, 0], [0, 5.24, 0], [0, 0, 5.24]], "electronic_permittivity_tensor": [[2.35, 0, 0], [0, 2.35, 0], [0, 0, 2.35]], "born_charges_e": [{"site": "Na", "mean": 1.06, "tensor": [[1.06, 0.02, 0.02], [0.02, 1.06, 0.02], [0.02, 0.02, 1.06]]}, {"site": "Al", "mean": 2.67, "tensor": [[2.86, 0, 0], [0, 2.57, 0.15], [0, -0.15, 2.57]]}, {"site": "Si", "mean": 3.06, "tensor": [[3.15, 0, 0], [0, 3.01, -0.13], [0, 0.13, 3.01]]}, {"site": "O", "mean": -1.71, "tensor": [[-1.31, 0.07, 0.06], [0.1, -1.96, -0.65], [0.02, -0.66, -1.85]]}, {"site": "I", "mean": -0.95}], "infrared_active_frequencies_cm-1": [55, 99, 136, 150, 161, 207, 241, 292, 370, 402, 424, 453, 665, 706, 729, 980, 990, 1004], "permittivity_that_each_adds": [0.39, 0.59, 0.01, 0.22, 0.0, 0.45, 0.02, 0.04, 0.0, 0.09, 0.4, 0.16, 0.05, 0.03, 0.05, 0.18, 0.21, 0.0], "other_optical_frequencies_cm-1": [39, 81, 108, 136, 140, 142, 173, 176, 180, 202, 220, 233, 237, 244, 258, 281, 301, 337, 361, 401, 403, 447, 457, 486, 499, 558, 594, 622, 684, 727, 967, 1003, 1004, 1030, 1041, 1072, 1095], "highest_polar_longitudinal_frequency_cm-1": 1075}, "structure": {"cell": {"a": 9.007}, "sites": [["Na", "8e", 0.199, 0.199, 0.199], ["Al", "6c", 0.25, 0.5, 0], ["Si", "6d", 0.25, 0, 0.5], ["O", "24i", 0.0519, 0.3584, 0.6514], ["I", "2a", 0, 0, 0]], "relaxed_in": "r²SCAN", "starting_structure": "a measured one from the Crystallography Open Database"}, "ground_state": {"method": "r²SCAN", "program": "dft", "energy_above_hull_meV_per_atom": 0, "magnetic_order": "none"}, "notes_on_the_results": {"notes": ["Of the 2.89 that the ions add to the mean permittivity, 0.59 comes from the vibration at 99 cm⁻¹ (kinetic energy 74% O and 14% Na), 0.45 from that at 207 cm⁻¹ (63% Na and 28% O) and 0.40 from that at 424 cm⁻¹ (56% O, 30% Al and 13% Si). The lowest vibration that adds 0.1 or more is at 55 cm⁻¹ (71% I and 11% O), and adds 0.39. The polar vibrations' mean frequency, weighted by what each adds and taken over inverse squares, is 116 cm⁻¹.", "The lowest optical vibration's kinetic energy is 88% I and 11% Na, and the highest one's 70% O and 29% Si.", "The remaining notes are on the crystal's structure and ground state.", "The ground state's band edges weren't searched for again with spin–orbit coupling, so its gap with that may be too wide."]}, "run_times": {"this_property": ["r²SCAN DFPT Γ-point phonons, permittivity and Born charges with their ground state (46 atoms, 3×3×3 k-mesh): 16 min on 16 vCPUs (Intel Xeon)."]}}